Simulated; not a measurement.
{"title": "On SnF₄(001), one Sn atom takes 2 CH₃COO in exchange for the surface's halide", "sort": "ligand exchange", "process": "A model of a step in thermal atomic layer etching. Materials and reagents are varied systematically, so this pair needn't be a known or workable etch.", "surface": "SnF₄(001). The reacting atom is one of the top Sn atoms, chosen for its low coordination. It starts with 6 F as neighbours, of which 2 F are terminal.", "notation": "Each energy is that of its equation's right side less the left, so it's negative where energy is released. What isn't in square brackets is a gas.", "series": [{"series": "On fluorides and fluorinated surfaces, a metal atom takes 2 CH₃COO in exchange for the surface's halide", "what_changes": "the surface", "here": "SnF₄(001)"}, {"series": "On SnF₄(001), one Sn atom takes 2 of an anionic ligand in exchange for the surface's halide", "what_changes": "the ligand", "here": "CH₃COO"}, {"series": "On SnF₄(001), one Sn atom takes one CH₃COO after another", "what_changes": "their number", "here": 2}], "method": {"slab": "The slab was cut from the crystal, at r²SCAN+rVV10's lattice, as a stoichiometric and nonpolar one whose ending the learned potential PET-MAD chose. Both its sides were relaxed in r²SCAN+rVV10 before its lowest atoms were held. For this record DFT relaxed all but the 40 held atoms of the slab's 150 (Sn₃₀F₁₂₀), in a periodic cell of 12.84 by 12.84 Å at 90° (1.65 nm²) that is 30 Å high.", "dft": "Plane-wave PAW DFT in our DFT code, with a cutoff of 570 eV (around which the plane waves fade out), the Γ point alone, Gaussian smearing of 0.02 eV and a dipole correction. Each gas is one molecule in a box, at the same cutoff. Structures were converged on r²SCAN+rVV10's own forces, to 0.03 eV/Å unless a doubt says otherwise, by our optimiser, in which a learned potential only chooses the next point. Each energy is then a single point with a search for lower electronic states, magnetic ones included. The values in HSE06-D3(BJ), rev-vdW-DF2, RPBE and ωB97M-V are such single points on r²SCAN+rVV10's structures, and not those methods' own minima or saddles. RPBE has no dispersion term, so can put a state that dispersion binds, as it does a large adsorbed molecule, far too high.", "search": "Each changed surface was searched with the potential PET-MAD-S 1.6, learned from r²SCAN without spin, with D3(BJ) added, in 144 to 480 relaxations from random starts, short hot dynamics, ligands placed anew and hops of anions. Only forms in which every ligand is whole and bonded to the reacting atom, and no other metal atom has moved by over 1.6 Å, were counted. Those counts include a deeper search, from new starts and with more moves of anions, for the surface with 2 CH₃COO on its Sn atom and 2 F fewer and the surface without its Sn atom and 4 F. The vacancy was also searched without the limit on moves, which gained 0.1 eV at most. Molecules' shapes and spins were searched with the learned potential OrbMol-v2. DFT relaxed the lowest one or few of each, and its own lowest is given. A lower form may exist.", "crystal": "The bulk crystal is SnF₄ in the space group I4/mmm, relaxed in r²SCAN+rVV10, with a 6×6×7 mesh of k-points."}, "known_errors": ["This sort missed our check against the temperatures at which chlorosilanes and TiCl₄ begin to etch fluoride powders, which tests only an order. Over 17 cases, the energy of an atom's whole removal from one flat face in r²SCAN+rVV10 put 28 of 38 like pairs (74%) in the measured order, where the mark was 75% and chance gives 50%. Those cases rest on seven slabs, and no other ligand or sort of surface was tested.", "A search with twice the effort and another seed led DFT to a form of one of the changed surfaces over 0.1 eV lower in 11 of 46 repeated cases (by up to 1.33 eV). Those repeats were made without any deeper search. On halides, slabs with 1.5 to 2.1 times the atoms changed 12 cases' energies by 0.076 eV on average (2.1% of their mean size), and by at most 0.22. VASP, on the same structures and where it found the same total moments, changed 26 cases' energies by 0.035 eV on average (1.3% of their mean size), and by at most 0.18. A finer k-mesh changed 24 cases' energies by 0.007 eV on average (0.2% of their mean size), and by at most 0.08.", "With two or more ligands on the atom, one search alone can miss a far lower form. ", "Molecules and crystals passed our check of the changes between like cases, against measured or tabulated enthalpies, which include the vibrations that these energies lack. r²SCAN+rVV10's mean errors, with their shares of the enthalpies' mean size, were 0.17 eV (5%) for 19 sublimations of halides, 0.10 eV (9%) for 13 gaseous dimers and adducts, 0.31 eV (33%) for 9 gas reactions that each exchange two to four F for Cl (half of it from InF₃ alone) and 0.33 eV (35%) for 4 reactions that form gaseous acetylacetonates. In the first two groups its values mostly lie above the enthalpies. On r²SCAN+rVV10's structures the four shares were 4, 8, 50 and 52% in HSE06-D3(BJ); 11, 10, 39 and 46% in rev-vdW-DF2; 43, 42, 41 and 53% in RPBE; 4, 5, 35 and 24% in ωB97M-V.", "Energies are electronic ones, extrapolated to no smearing, with no zero-point, thermal or entropy terms and no spin–orbit coupling. They hold for this slab and coverage, and the slab's size wasn't varied for this case.", "These are differences between minima. No barrier was calculated, nor any decomposition of the ligands, and each gas is the one written molecule, though some would condense or form larger ones."], "values": [{"quantity": "energy to take up the last ligand from its acid", "definition": "[the surface with 1 CH₃COO on its Sn atom and 1 F fewer] + CH₃COOH → [the surface with 2 CH₃COO on its Sn atom and 2 F fewer] + HF", "eV": {"r²SCAN+rVV10": 0.04, "HSE06-D3(BJ)": 0.15, "rev-vdW-DF2": 0.07, "RPBE": 0.68, "ωB97M-V": 0.0}, "agreement": "The 4 methods with dispersion span 0.15 eV. RPBE, without dispersion, has the same sign as r²SCAN+rVV10."}, {"quantity": "energy for the atom to leave with its ligands", "definition": "[the surface with 2 CH₃COO on its Sn atom and 2 F fewer] → [the surface without its Sn atom and 4 F] + SnF₂(CH₃COO)₂", "eV": {"r²SCAN+rVV10": 4.01, "HSE06-D3(BJ)": 3.37, "rev-vdW-DF2": 2.91, "RPBE": 0.44, "ωB97M-V": 3.88}, "agreement": "The 4 methods with dispersion agree on the sign, and span 1.10 eV, or 27% of r²SCAN+rVV10's value. RPBE, without dispersion, has the same sign as r²SCAN+rVV10."}, {"quantity": "energy for the atom to leave as its plain halide", "definition": "[the starting surface] → [the surface without its Sn atom and 4 F] + SnF₄", "eV": {"r²SCAN+rVV10": 4.56, "HSE06-D3(BJ)": 4.04, "rev-vdW-DF2": 3.28, "RPBE": 1.47, "ωB97M-V": 4.3}, "agreement": "The 4 methods with dispersion agree on the sign, and span 1.28 eV, or 28% of r²SCAN+rVV10's value. RPBE, without dispersion, has the same sign as r²SCAN+rVV10."}, {"quantity": "energy of the whole removal from this site", "definition": "[the starting surface] + 2 CH₃COOH → [the surface without its Sn atom and 4 F] + SnF₂(CH₃COO)₂ + 2 HF", "eV": {"r²SCAN+rVV10": 3.8, "HSE06-D3(BJ)": 3.4, "rev-vdW-DF2": 2.65, "RPBE": 1.21, "ωB97M-V": 3.62}, "agreement": "The 4 methods with dispersion agree on the sign, and span 1.15 eV, or 30% of r²SCAN+rVV10's value. RPBE, without dispersion, has the same sign as r²SCAN+rVV10."}, {"quantity": "energy of the whole removal from the bulk crystal", "definition": "[one Sn atom's share of the bulk crystal] + 2 CH₃COOH → SnF₂(CH₃COO)₂ + 2 HF", "eV": {"r²SCAN+rVV10": 1.37, "HSE06-D3(BJ)": 1.1, "rev-vdW-DF2": 0.84, "RPBE": 0.04, "ωB97M-V": 1.28}, "agreement": "The 4 methods with dispersion agree on the sign, and span 0.53 eV, or 39% of r²SCAN+rVV10's value. RPBE, without dispersion, has the same sign as r²SCAN+rVV10."}], "states": {"about": "All of these are r²SCAN+rVV10's, unless a key names another method. An atom's number is its place in the cell, and a bonded neighbour is any atom within about 1.3 times the sum of the covalent radii. A slab's gap and edges are those of the whole thin slab at its k-points, surface states and underside included, so they aren't the material's own. Where a molecule has no bound empty level, its LUMO is a state of its box. The dipole is the whole cell's, and is positive where its positive end is on top. Numbers differ from state to state. Positions are those of the reacting atom, its ligands and their bonded neighbours, or of the atoms around a vacancy, with the vacuum along +z.", "each": [{"state": "the starting surface", "formula": "Sn₃₀F₁₂₀", "bonded_neighbours_Å": {"Sn13": "F79 1.87, F80 1.89, F78 2.03, F83 2.03, F117 2.03, F92 2.03"}, "bonds_that_tie_it_to_the_surface_Å": {"Sn13": [2.03, 2.03, 2.03, 2.03]}, "bader_charges_e": {"Sn13": 2.87}, "gap_eV": {"r²SCAN+rVV10": 4.47, "HSE06-D3(BJ)": 5.94}, "band_edges_from_the_vacuum_eV": {"r²SCAN+rVV10": {"highest_filled": -11.32, "lowest_empty": -6.85}, "HSE06-D3(BJ)": {"highest_filled": -12.55, "lowest_empty": -6.61}}, "dipole_e_Å": 0.0, "positions_Å": "Sn13 6.42 0.00 15.54; F78 7.06 1.93 15.56; F79 6.42 0.00 17.41; F80 6.42 0.00 13.65; F83 8.35 -0.64 15.56; F92 5.78 -1.93 15.56; F117 4.49 0.64 15.56"}, {"state": "the surface with 1 CH₃COO on its Sn atom and 1 F fewer", "formula": "Sn₃₀C₂H₃O₂F₁₁₉", "other_starts_relaxed_by_dft_lie_higher_by_eV": [0.16, 0.26, 0.75], "bonded_neighbours_Å": {"Sn13": "F80 1.89, F92 2.08, F78 2.09, F79 2.09, F83 2.09, O153 2.05, O150 2.27, C151 2.54"}, "bonds_that_tie_it_to_the_surface_Å": {"Sn13": [2.08, 2.09, 2.09, 2.09]}, "ligands'_bonds_to_metal_atoms_Å": ["CH₃COO: O150–Sn13 2.27, C151–Sn13 2.54, O153–Sn13 2.05"], "rise_from_its_starting_place_Å": 0.09, "bader_charges_e": {"Sn13": 2.77, "O150": -1.23, "O153": -1.17, "sum over the ligands": -0.52}, "gap_eV": {"r²SCAN+rVV10": 3.29, "HSE06-D3(BJ)": 4.47}, "dipole_e_Å": 0.76}, {"state": "the surface with 2 CH₃COO on its Sn atom and 2 F fewer", "formula": "Sn₃₀C₄H₆O₄F₁₁₈", "other_starts_relaxed_by_dft_lie_higher_by_eV": [0.0, 0.05, 0.06], "bonded_neighbours_Å": {"Sn13": "F79 1.90, F115 2.06, F82 2.07, F105 2.10, F78 2.25, O156 2.06, O149 2.17"}, "bonds_that_tie_it_to_the_surface_Å": {"Sn13": [2.06, 2.07, 2.1, 2.25]}, "ligands'_bonds_to_metal_atoms_Å": ["CH₃COO: O149–Sn13 2.17, O152–Sn16 2.01", "CH₃COO: O156–Sn13 2.06, O159–Sn4 2.19"], "rise_from_its_starting_place_Å": 0.35, "bader_charges_e": {"Sn13": 2.79, "O149": -1.25, "O152": -1.23, "O156": -1.18, "O159": -1.28, "sum over the ligands": -1.12}, "gap_eV": {"r²SCAN+rVV10": 3.33, "HSE06-D3(BJ)": 4.57}, "band_edges_from_the_vacuum_eV": {"r²SCAN+rVV10": {"highest_filled": -8.66, "lowest_empty": -5.33}, "HSE06-D3(BJ)": {"highest_filled": -9.65, "lowest_empty": -5.08}}, "dipole_e_Å": 1.39, "positions_Å": "Sn4 10.10 -1.18 15.86; Sn13 6.47 -0.17 15.89; Sn16 5.10 -3.78 15.34; F78 6.84 2.03 15.63; F79 6.82 0.04 14.03; F82 8.00 -1.56 16.04; F105 5.63 -1.90 15.04; F115 4.59 0.63 15.62; O149 5.32 -1.13 17.45; C150 4.94 -2.24 17.89; C151 4.28 -2.29 19.22; O152 5.09 -3.38 17.31; H153 3.40 -2.94 19.16; H154 4.01 -1.29 19.55; H155 4.97 -2.74 19.93; O156 7.21 0.52 17.68; C157 8.46 0.77 17.63; C158 9.13 1.26 18.86; O159 9.09 0.64 16.53; H160 9.41 2.30 18.69; H161 8.47 1.18 19.72; H162 10.06 0.70 19.00"}, {"state": "CH₃COOH", "formula": "C₂H₄O₂", "bonded_neighbours_Å": {"H1": "O2 0.97"}, "bader_charges_e": {"H1": 0.59, "O5": -1.23}}, {"state": "HF", "formula": "HF", "bonded_neighbours_Å": {"H1": "F2 0.92"}, "bader_charges_e": {"H1": 0.72, "F2": -0.72}}, {"state": "the surface without its Sn atom and 4 F", "formula": "Sn₂₉F₁₁₆", "other_starts_relaxed_by_dft_lie_higher_by_eV": [0.0, 0.07, 0.16], "bonded_neighbours_Å": {"F82": "Sn4 1.90", "F78": "Sn21 1.90", "F77": "Sn10 1.86", "F79": "Sn20 1.90", "Sn21": "F113 1.88, F78 1.90, F114 1.92, F123 2.08, F112 2.10, F143 2.13", "Sn15": "F92 1.86, F93 1.88, F102 2.00, F124 2.01, F91 2.04", "Sn10": "F77 1.86, F70 1.88, F67 2.00, F68 2.01, F69 2.04", "Sn20": "F105 1.89, F79 1.90, F111 2.02, F75 2.03, F99 2.04, F110 2.04"}, "gap_eV": {"r²SCAN+rVV10": 3.42, "HSE06-D3(BJ)": 4.88}, "dipole_e_Å": 0.05, "positions_Å": "Sn10 7.72 16.62 15.20; Sn15 5.11 9.08 15.18; Sn20 5.14 15.41 11.73; Sn21 2.71 14.12 15.61; F77 7.22 15.30 16.40; F78 4.50 13.52 15.63; F79 5.30 15.49 13.62; F82 8.34 12.18 15.63"}, {"state": "SnF₂(CH₃COO)₂", "formula": "SnC₄H₆O₄F₂", "bonded_neighbours_Å": {"Sn1": "F3 1.90, F2 1.90, O7 2.12, O14 2.12, O11 2.19, O4 2.19, C12 2.51, C5 2.51"}, "bader_charges_e": {"Sn1": 2.63, "F2": -0.72, "F3": -0.72, "O4": -1.22, "O7": -1.21, "O11": -1.22, "O14": -1.21}, "homo_lumo_gap_eV": {"r²SCAN+rVV10": 5.99, "HSE06-D3(BJ)": 7.19}, "positions_Å": "Sn1 10.79 8.90 8.09; F2 10.56 9.93 6.51; F3 12.52 8.18 7.77; O4 8.63 8.91 8.47; C5 8.56 7.73 8.03; C6 7.28 6.98 7.97; O7 9.65 7.17 7.63; H8 7.35 6.13 8.65; H9 6.45 7.62 8.25; H10 7.14 6.58 6.97; O11 10.94 8.45 10.22; C12 11.19 9.67 10.44; C13 11.41 10.20 11.81; O14 11.22 10.47 9.44; H15 11.55 9.39 12.52; H16 10.54 10.79 12.10; H17 12.27 10.87 11.81"}, {"state": "SnF₄", "formula": "SnF₄", "bonded_neighbours_Å": {"Sn1": "F5 1.88, F4 1.88, F2 1.88, F3 1.88"}, "bader_charges_e": {"Sn1": 2.72, "F5": -0.68}}]}, "run_times": ["r²SCAN+rVV10 relaxation in our DFT code, with the learned potential PET-MAD choosing the steps, 18 runs (145 to 162 atoms): 55 to 340 s each on 16 vCPUs (AMD EPYC, Intel Xeon).", "r²SCAN+rVV10 single point in our DFT code, with a search for lower electronic states, 18 runs (145 to 162 atoms): 74 to 365 s each on 16 vCPUs (AMD EPYC, AMD EPYC 9755, Intel Xeon, Intel Xeon 6975P-C).", "search for low forms with the learned potential PET-MAD and D3(BJ), 7 runs (145 to 162 atoms): 1,946 to 8,498 s each on 16 vCPUs (AMD EPYC, Intel Xeon).", "search for low forms with the learned potential PET-MAD and D3(BJ) (150 atoms): 3,029 s on 32 vCPUs (AMD EPYC).", "rev-vdW-DF2 single point in our DFT code, with a search for lower electronic states, 5 runs (145 to 162 atoms): 54 to 190 s each on 16 vCPUs (AMD EPYC, Intel Xeon).", "RPBE single point in our DFT code, with a search for lower electronic states, 5 runs (145 to 162 atoms): 41 to 311 s each on 16 vCPUs (AMD EPYC, Intel Xeon).", "HSE06-D3(BJ) single point in our DFT code, with a search for lower electronic states, 2 runs (145 to 150 atoms): 19 to 20 s each on one H200.", "ωB97M-V single point in our DFT code, with a search for lower electronic states, 2 runs (145 to 150 atoms): 34 to 40 s each on one H200.", "HSE06-D3(BJ) single point in our DFT code, with a search for lower electronic states, 2 runs (156 to 162 atoms): 28 to 29 s each on one H100.", "ωB97M-V single point in our DFT code, with a search for lower electronic states, 2 runs (156 to 162 atoms): 54 s each on one H100.", "search for a molecule's low forms with the learned potential OrbMol-v2, 4 runs (2 to 17 atoms): 13 to 44 s each on 8 vCPUs (AMD EPYC, Intel Xeon).", "r²SCAN+rVV10 relaxation of a molecule in our DFT code, with the learned potential OrbMol-v2 choosing the steps, 4 runs (2 to 17 atoms): 12 to 49 s each on 16 vCPUs (AMD EPYC, Intel Xeon).", "r²SCAN+rVV10 single point of a molecule in our DFT code, with a search for lower electronic states, 3 runs (2 to 8 atoms): 32 to 40 s each on 8 vCPUs (AMD EPYC).", "rev-vdW-DF2 single point of a molecule in our DFT code, with a search for lower electronic states, 3 runs (2 to 8 atoms): 18 to 25 s each on 8 vCPUs (AMD EPYC).", "RPBE single point of a molecule in our DFT code, with a search for lower electronic states, 3 runs (2 to 8 atoms): 9 to 12 s each on 8 vCPUs (AMD EPYC).", "HSE06-D3(BJ) single point of a molecule in our DFT code, with a search for lower electronic states, 2 runs (2 to 8 atoms): 19 to 28 s each on 8 vCPUs (AMD EPYC).", "ωB97M-V single point of a molecule in our DFT code, with a search for lower electronic states, 2 runs (2 to 8 atoms): 66 to 117 s each on 8 vCPUs (AMD EPYC).", "r²SCAN+rVV10 single point of a molecule in our DFT code, with a search for lower electronic states (17 atoms): 63 s on 16 vCPUs (Intel Xeon 6975P-C).", "rev-vdW-DF2 single point of a molecule in our DFT code, with a search for lower electronic states (17 atoms): 59 s on 16 vCPUs (Intel Xeon).", "RPBE single point of a molecule in our DFT code, with a search for lower electronic states (17 atoms): 17 s on 16 vCPUs (AMD EPYC).", "HSE06-D3(BJ) single point of a molecule in our DFT code, with a search for lower electronic states (17 atoms): 15 s on one H100.", "ωB97M-V single point of a molecule in our DFT code, with a search for lower electronic states (17 atoms): 34 s on one H100.", "HSE06-D3(BJ) single point of a molecule in our DFT code, with a search for lower electronic states (5 atoms): 10 s on one H200.", "ωB97M-V single point of a molecule in our DFT code, with a search for lower electronic states (5 atoms): 13 s on one H200.", "HSE06-D3(BJ) single point in our DFT code, with a search for lower electronic states (145 atoms): 587 s on 16 vCPUs (Intel Xeon 6975P-C).", "ωB97M-V single point in our DFT code, with a search for lower electronic states (145 atoms): 1,337 s on 16 vCPUs (AMD EPYC).", "r²SCAN+rVV10 single point of the bulk crystal in our DFT code, with a search for lower electronic states (5 atoms): 7 s on 16 vCPUs (AMD EPYC).", "rev-vdW-DF2 single point of the bulk crystal in our DFT code, with a search for lower electronic states (5 atoms): 5 s on 16 vCPUs (AMD EPYC).", "RPBE single point of the bulk crystal in our DFT code, with a search for lower electronic states (5 atoms): 6 s on 16 vCPUs (AMD EPYC).", "HSE06-D3(BJ) single point of the bulk crystal in our DFT code, with a search for lower electronic states (5 atoms): 16 s on one H200.", "ωB97M-V single point of the bulk crystal in our DFT code, with a search for lower electronic states (5 atoms): 18 s on one H100."]}